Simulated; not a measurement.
{"material": "amorphous SiO₂/largely crystalline HfO₂ with an oxide layer of 50% Ga and 50% Po", "family": "dipole layers between amorphous silica and largely crystalline hafnia", "design": {"dopant": "Ga", "codopant": "Po", "share": 50}, "added_cations_1e14_per_cm2": {"Ga": 3.63, "Po": 3.63}, "method": "Learned potentials made this structure. NEP89 quenched the two films, and PET-MAD relaxed them, and then, with every mass set to 25 u, melted the middle of the stack at 5000 K, held it at 3200 K for 4.5 ps, cooled it to 1400 K in 9 ps and then to 100 K, and relaxed it. r²SCAN at 500 eV (PAW, Γ point, dipole correction) then relaxed it for up to 12 steps, towards 0.12 eV/Å. Atoms tagged 0 stayed where the potentials put them, and those tagged 2 moved as one body. The undoped stacks' and crystalline oxides' values were calculated beforehand in the DFT code, with the same PAW files. A threshold shift is the vacuum step of a blank, which is the same stack with a layer of HfO₂, less this stack's.", "check_against_measurements": "This method missed its check: for six elements, differences between mean shifts were 0.32 V off, where 0.25 was allowed and predicting no change gives 0.44. That supports a large change's direction, and not its size. The other quantities are unchecked. No measured shift was compared for Ga. No measured shift was compared for Po.", "limits": "There is no silicon channel, gate metal or fixed charge, and the layer was put at the interface by hand. The potentials have no explicit long-range electrostatics. PET-MAD's energies favour large dipoles more than r²SCAN's do, so it probably exaggerates differences between layers. The slab's free faces can set its gap. The melt's height is fixed by an assumed volume for each oxide, which the added thickness mostly repeats.", "note": "This is one small glass. Its step scatters from glass to glass by 0.6 to 1.2 V, depending on the layer, so only the mean of many is a prediction. A state's shares are as the DFT code divides it among the atoms, and another division would give other shares.", "zero_of_the_shifts": "The blank only adds HfO₂ to HfO₂, which should shift nothing, yet its vacuum step lies 0.26 ± 0.05 V from that of the stack with no layer, for an unknown cause. So the zero of these shifts is unsure by about that much, and those from the blank were mostly more negative than the measured ones.", "threshold_shift_of_all_cells_V": {"mean": -0.516, "standard_error": 0.066, "cells": 127, "mean_from_the_stack_with_no_layer": -0.252}, "r2SCAN": {"vacuum_step_hafnia_less_silica_eV": -1.898, "slab_gap_eV": 2.506, "highest_filled_state_shares": {"Si": 0.0, "O": 0.95, "Hf": 0.03, "Po": 0.01, "Ga": 0.0}, "lowest_empty_state_shares": {"Si": 0.0, "O": 0.48, "Hf": 0.04, "Po": 0.46, "Ga": 0.02}, "threshold_shift_V": 0.057, "largest_force_left_eV_per_angstrom": 0.092, "dopants": {"Ga": {"effective_coordination_number": 3.99, "oxygen_bond_angstrom": 1.86, "share_of_its_oxygens_on_Si": 0.31, "share_of_its_oxygens_on_Hf": 0.62}, "Po": {"effective_coordination_number": 3.71, "oxygen_bond_angstrom": 2.084, "share_of_its_oxygens_on_Si": 0.4, "share_of_its_oxygens_on_Hf": 0.47}}, "Si_O_Si_bridges": 42, "oxygens_on_one_Si": 12, "O_O_bonds": 0}, "structure_from_the_learned_potentials": {"cell_angstrom": [10.5, 10.5, 29.0], "elements": "Si O O O O Si Si O O O Si O Si O O Si Si O Si Si O O O O O O O Si O O Si O O O O O O O Si O Si Si O O Si O Si O O O O Si O O O O Si O O O Si O O Si O O Si O O Si Si Si O O O O Hf O O Hf Hf O O O O O Hf O O O O O Hf O O O Hf O O O O O O Hf O O Hf Hf Hf O O O O O Hf O O Hf Hf Hf O O Hf O O Hf O O O O Hf Hf O O Hf O Hf O Hf Hf O Hf Hf O Po O O O O O O Po O O O Po Po O Ga O Ga Ga O O O Ga", "tags": "1111101001001000110101010100110100111100100110101001001000011110010110111121112112111211121211222122111121221212211111122222212121221122221222221111111111111111111111", "positions_angstrom": [[6.301, 5.496, 16.297], [6.516, 6.515, 11.086], [1.734, 5.539, 10.258], [6.69, 8.754, 12.248], [8.403, 6.977, 13.086], [1.683, 9.349, 5.83], [9.3, 6.614, 9.55], [3.358, 4.165, 8.426], [4.925, 0.256, 5.588], [8.687, 7.727, 10.559], [9.61, 0.079, 6.015], [5.833, 0.377, 8.055], [4.512, 1.708, 10.889], [0.012, 7.313, 8.707], [5.95, 8.423, 5.259], [5.747, 9.278, 8.325], [7.229, 2.918, 9.655], [3.736, 2.604, 12.008], [7.364, 8.308, 6.103], [8.465, 1.272, 11.607], [2.105, 6.207, 7.674], [1.688, 3.319, 18.794], [8.967, 1.576, 5.837], [1.93, 2.924, 13.9], [4.511, 8.769, 7.379], [5.661, 9.009, 9.884], [7.072, 8.589, 7.686], [4.584, 9.181, 5.785], [8.323, 2.716, 10.843], [1.812, 0.956, 12.058], [1.116, 0.447, 8.136], [8.125, 1.51, 13.161], [8.209, 4.13, 6.527], [3.106, 8.949, 5.107], [9.176, 9.141, 15.719], [3.066, 7.289, 12.259], [6.478, 4.409, 9.654], [7.452, 0.243, 10.879], [8.014, 2.541, 6.759], [8.266, 6.064, 8.427], [7.618, 7.478, 11.779], [0.682, 6.831, 7.302], [0.907, 7.991, 6.224], [9.889, 0.579, 11.411], [6.148, 9.852, 11.188], [1.533, 2.036, 8.121], [2.139, 2.5, 12.336], [8.243, 2.182, 8.331], [1.115, 3.382, 11.423], [2.145, 10.183, 7.142], [6.48, 2.259, 6.351], [0.856, 10.478, 11.207], [10.131, 0.107, 7.572], [10.202, 5.732, 6.646], [5.737, 5.515, 17.918], [7.892, 6.78, 5.934], [8.597, 5.654, 6.877], [3.987, 2.076, 7.161], [8.492, 9.428, 5.695], [9.758, 5.286, 10.389], [2.092, 8.384, 12.947], [4.209, 6.056, 9.574], [0.431, 5.5, 12.724], [5.31, 1.259, 6.792], [0.48, 10.253, 5.136], [3.452, 1.711, 9.671], [3.064, 2.584, 8.359], [1.202, 10.399, 9.639], [5.882, 2.152, 10.163], [2.675, 5.5, 8.994], [5.443, 5.457, 10.481], [0.602, 4.93, 11.256], [4.76, 4.961, 11.927], [5.4, 8.306, 18.273], [1.932, 9.327, 22.079], [5.4, 4.975, 15.084], [5.033, 1.63, 16.571], [8.83, 5.61, 18.331], [8.93, 9.327, 22.077], [7.087, 9.357, 18.65], [3.63, 9.439, 18.275], [3.682, 9.001, 23.892], [0.937, 0.185, 15.667], [0.166, 5.474, 20.281], [0.189, 0.768, 20.19], [1.927, 1.354, 21.877], [0.185, 4.673, 18.373], [7.424, 4.292, 16.519], [3.775, 0.109, 20.173], [5.431, 4.075, 22.077], [7.014, 5.416, 20.213], [8.932, 4.079, 22.081], [7.387, 4.162, 18.653], [4.886, 0.284, 11.594], [3.68, 1.308, 23.832], [0.18, 6.56, 23.842], [3.682, 10.44, 22.361], [3.257, 7.868, 19.543], [7.181, 6.559, 23.837], [1.932, 4.079, 22.076], [0.078, 8.218, 20.125], [7.188, 0.152, 20.227], [3.781, 2.657, 19.955], [5.456, 1.61, 19.836], [0.184, 3.749, 23.891], [7.167, 7.957, 20.073], [5.431, 7.855, 23.467], [0.18, 10.442, 22.362], [3.712, 4.126, 18.371], [7.18, 3.749, 23.893], [9.276, 3.125, 18.679], [0.18, 9.003, 23.891], [8.929, 1.355, 21.881], [7.191, 2.681, 20.066], [5.335, 6.753, 19.692], [8.652, 8.168, 18.027], [3.442, 2.805, 16.648], [8.873, 1.476, 19.762], [9.034, 7.014, 19.816], [8.93, 7.855, 23.468], [8.932, 6.606, 21.883], [3.682, 6.559, 23.839], [5.43, 2.603, 23.467], [5.428, 1.354, 21.881], [0.18, 1.309, 23.834], [2.078, 1.508, 19.766], [7.179, 9.0, 23.892], [1.095, 9.004, 11.814], [5.429, 6.602, 21.884], [0.841, 4.504, 16.39], [8.931, 2.604, 23.467], [1.93, 7.856, 23.471], [8.673, 0.304, 18.091], [2.933, 5.927, 14.615], [0.181, 5.194, 22.368], [5.432, 9.325, 22.075], [3.682, 5.193, 22.366], [7.182, 1.308, 23.838], [1.756, 6.465, 16.144], [7.182, 5.191, 22.366], [1.93, 6.606, 21.886], [1.931, 2.604, 23.463], [7.182, 10.442, 22.364], [3.681, 3.75, 23.891], [7.922, 3.06, 14.55], [3.034, 9.442, 13.734], [5.537, 0.364, 18.187], [3.951, 5.314, 20.098], [2.093, 0.284, 18.239], [1.08, 7.833, 14.123], [0.874, 6.597, 18.127], [4.527, 6.354, 13.482], [2.401, 8.412, 16.732], [4.007, 10.452, 16.274], [10.001, 6.448, 15.551], [10.351, 9.709, 17.236], [1.223, 2.562, 15.757], [9.583, 2.433, 15.474], [10.104, 6.77, 13.713], [6.546, 1.838, 15.357], [8.631, 7.423, 16.238], [1.57, 7.164, 19.9], [3.106, 5.622, 17.336], [6.927, 6.946, 16.003], [5.565, 2.952, 18.143], [2.537, 9.754, 15.411]]}, "structure_after_r2SCAN": {"cell_angstrom": [10.5, 10.5, 29.0], "elements": "Si O O O O Si Si O O O Si O Si O O Si Si O Si Si O O O O O O O Si O O Si O O O O O O O Si O Si Si O O Si O Si O O O O Si O O O O Si O O O Si O O Si O O Si O O Si Si Si O O O O Hf O O Hf Hf O O O O O Hf O O O O O Hf O O O Hf O O O O O O Hf O O Hf Hf Hf O O O O O Hf O O Hf Hf Hf O O Hf O O Hf O O O O Hf Hf O O Hf O Hf O Hf Hf O Hf Hf O Po O O O O O O Po O O O Po Po O Ga O Ga Ga O O O Ga", "tags": "1111101001001000110101010100110100111100100110101001001000011110010110111121112112111211121211222122111121221212211111122222212121221122221222221111111111111111111111", "positions_angstrom": [[6.274, 5.207, 16.064], [6.484, 6.426, 11.082], [1.741, 5.444, 10.259], [6.704, 8.669, 12.22], [8.35, 6.816, 13.08], [1.683, 9.349, 5.83], [9.332, 6.544, 9.533], [3.358, 4.165, 8.426], [4.925, 0.256, 5.588], [8.726, 7.598, 10.604], [9.61, 0.079, 6.015], [5.833, 0.377, 8.055], [4.529, 1.659, 10.916], [0.012, 7.313, 8.707], [5.95, 8.423, 5.259], [5.747, 9.278, 8.325], [7.27, 2.849, 9.657], [3.7, 2.431, 12.098], [7.364, 8.308, 6.103], [8.508, 1.067, 11.485], [2.105, 6.207, 7.674], [1.639, 3.026, 18.519], [8.967, 1.576, 5.837], [1.724, 2.744, 13.809], [4.511, 8.769, 7.379], [5.605, 8.931, 9.866], [7.072, 8.589, 7.686], [4.584, 9.181, 5.785], [8.369, 2.574, 10.84], [1.77, 0.758, 12.056], [1.116, 0.447, 8.136], [8.252, 1.192, 13.068], [8.209, 4.13, 6.527], [3.106, 8.949, 5.107], [9.106, 8.896, 15.412], [3.078, 6.998, 12.069], [6.546, 4.347, 9.573], [7.436, 0.114, 10.743], [8.014, 2.541, 6.759], [8.266, 6.064, 8.427], [7.602, 7.369, 11.768], [0.682, 6.831, 7.302], [0.907, 7.991, 6.224], [9.892, 0.326, 11.219], [6.142, 9.754, 11.155], [1.533, 2.036, 8.121], [2.084, 2.314, 12.282], [8.243, 2.182, 8.331], [1.131, 3.189, 11.281], [2.145, 10.183, 7.142], [6.48, 2.259, 6.351], [0.888, 10.286, 11.122], [10.131, 0.107, 7.572], [10.202, 5.732, 6.646], [5.705, 5.25, 17.674], [7.892, 6.78, 5.934], [8.597, 5.654, 6.877], [3.987, 2.076, 7.161], [8.492, 9.428, 5.695], [9.781, 5.143, 10.258], [2.128, 8.107, 12.744], [4.234, 6.04, 9.534], [0.325, 5.217, 12.64], [5.31, 1.259, 6.792], [0.48, 10.253, 5.136], [3.486, 1.739, 9.687], [3.064, 2.584, 8.359], [1.323, 10.321, 9.587], [5.916, 2.149, 10.264], [2.675, 5.5, 8.994], [5.47, 5.362, 10.378], [0.589, 4.732, 11.154], [4.8, 4.727, 11.767], [5.356, 8.043, 18.019], [1.881, 9.067, 21.82], [5.395, 4.673, 14.843], [5.016, 1.355, 16.324], [8.795, 5.351, 18.11], [8.879, 9.067, 21.819], [7.044, 9.091, 18.386], [3.583, 9.172, 18.031], [3.631, 8.74, 23.633], [0.937, -0.059, 15.384], [0.121, 5.214, 20.039], [0.142, 0.495, 19.925], [1.876, 1.094, 21.619], [0.138, 4.409, 18.151], [7.414, 4.032, 16.302], [3.722, -0.157, 19.904], [5.38, 3.815, 21.819], [6.953, 5.154, 19.962], [8.881, 3.818, 21.822], [7.36, 3.898, 18.424], [4.915, 0.218, 11.588], [3.63, 1.048, 23.573], [0.129, 6.3, 23.584], [3.632, 10.179, 22.102], [3.225, 7.61, 19.307], [7.13, 6.298, 23.578], [1.881, 3.818, 21.817], [0.048, 7.964, 19.872], [7.144, -0.118, 19.963], [3.734, 2.382, 19.702], [5.417, 1.346, 19.584], [0.133, 3.489, 23.632], [7.132, 7.702, 19.808], [5.38, 7.594, 23.209], [0.129, 10.181, 22.103], [3.686, 3.851, 18.136], [7.129, 3.489, 23.634], [9.25, 2.859, 18.464], [0.129, 8.742, 23.632], [8.878, 1.095, 21.622], [7.146, 2.409, 19.814], [5.294, 6.494, 19.438], [8.629, 7.92, 17.754], [3.405, 2.517, 16.405], [8.828, 1.199, 19.506], [9.01, 6.772, 19.564], [8.879, 7.595, 23.21], [8.881, 6.346, 21.625], [3.631, 6.298, 23.581], [5.379, 2.343, 23.208], [5.378, 1.094, 21.622], [0.13, 1.048, 23.575], [2.03, 1.228, 19.51], [7.128, 8.74, 23.633], [1.133, 8.783, 11.647], [5.378, 6.342, 21.625], [0.793, 4.237, 16.182], [8.88, 2.343, 23.208], [1.879, 7.596, 23.213], [8.636, 0.046, 17.813], [2.902, 5.602, 14.388], [0.13, 4.933, 22.11], [5.381, 9.065, 21.817], [3.631, 4.932, 22.108], [7.131, 1.047, 23.58], [1.733, 6.187, 15.929], [7.13, 4.93, 22.107], [1.879, 6.346, 21.628], [1.88, 2.343, 23.205], [7.131, 10.181, 22.106], [3.63, 3.489, 23.633], [8.003, 2.707, 14.432], [3.112, 9.117, 13.538], [5.514, 0.104, 17.93], [3.903, 5.054, 19.84], [2.04, 0.033, 17.957], [1.103, 7.589, 13.93], [0.868, 6.322, 17.912], [4.498, 6.07, 13.316], [2.348, 8.148, 16.506], [3.984, 10.178, 16.042], [10.002, 6.247, 15.402], [10.278, 9.472, 16.9], [1.235, 2.276, 15.683], [9.563, 2.065, 15.462], [10.091, 6.571, 13.566], [6.6, 1.523, 15.2], [8.557, 7.183, 15.971], [1.541, 6.902, 19.665], [3.095, 5.344, 17.092], [6.862, 6.673, 15.754], [5.527, 2.691, 17.891], [2.521, 9.478, 15.173]]}, "run_times": ["melt and quench of 2 cells with the learned potential PET-MAD, 64 runs (166 atoms): 2,006 to 6,921 s each on 4 vCPUs (AMD EPYC, Intel Xeon).", "r²SCAN relaxation, 128 runs (166 atoms): 451 to 1,874 s each on 16 vCPUs (AMD EPYC, Intel Xeon).", "HSE06 single point, 4 runs (166 atoms): 658 to 1,834 s each on 16 vCPUs (AMD EPYC, Intel Xeon)."]}